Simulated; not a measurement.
{"formula": "CuI", "space_group": "F-43m", "property": "the gap and the moments in HISS, a hybrid with two range separations", "method": {"name": "a middle-range hybrid, starting from the crystal as relaxed in r²SCAN+rVV10", "program": "dft", "run_in": "HISS", "in_general": "HISS has exact exchange only at middle range (Lucero et al., 2012). Spin–orbit coupling and zero-point motion are left out. Allowing for those, in our tests it usually beat HSE06 in main-group semiconductors above 1.5 eV (tetrahedral ones mostly within 0.3), copper and silver halides, and wide-gap ionic crystals, though there it stays too narrow. Narrower gaps were too wide, and transition-metal oxides' by up to 3 eV. The DFT code gives the levels and the moments, and our own scripts find the band edges among them.", "caveats": ["Spin–orbit coupling, which is left out, may narrow this gap. In our tests on 207 iodides, pooled over methods from PBE and r²SCAN to hybrids and G₀W₀, it took 0.2 eV off the gap in the median, and up to 0.5.", "The authors of HISS fitted its three parameters partly to the band gaps of a small set of solids, and this crystal may have been among them."]}, "notes": ["The DFT code calculated the crystal as relaxed in r²SCAN+rVV10, with no atom moved, in HISS, which has exact exchange only at middle range, on PBE: at most 36%, where two electrons are 0.8 Å apart, and none where they meet or are far apart."], "values": {"band_gap_by_HISS_in_eV": 3.23, "excess_of_the_least_direct_gap_over_the_band_gap_by_HISS_in_eV": 0}, "structure": {"cell": {"a": 5.981}, "sites": [["Cu", "4a", 0, 0, 0], ["I", "4c", 0.25, 0.25, 0.25]], "relaxed_in": "r²SCAN+rVV10", "starting_structure": "a measured one from the Crystallography Open Database"}, "notes_on_the_results": {"notes": ["Band gap (HISS): 3.23 eV, direct, at Γ. Spin–orbit coupling, which is left out, may narrow this gap. In our tests on 207 iodides, pooled over methods from PBE and r²SCAN to hybrids and G₀W₀, it took 0.2 eV off the gap in the median, and up to 0.5. r²SCAN+rVV10's own gap is 1.67 eV, and direct."]}, "run_times": {"this_calculation": ["HISS single point with band energies (2 atoms, 6×6×6 k-mesh, bands at 1 k-point): 7 s on 16 vCPUs (Intel Xeon)."]}}